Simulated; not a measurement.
{"title": "First ligand exchange, on amorphous HfO₂ with 6.7 OH per nm²: Ta(NMe₂)₅ binds at O–H and loses NMe₂ as HNMe₂", "sort": "first ligand exchange", "process": "Steps of this sort occur in a precursor's half-cycle of atomic layer deposition. These molecules and this surface are one of many combinations that were calculated for comparison, and need not be a working process.", "equation": "O–H* + Ta(NMe₂)₅ → O–Ta(NMe₂)₄* + HNMe₂", "notation": "A star marks what is bound to the surface. NMe₂ is dimethylamido.", "surface": "amorphous HfO₂ with 6.7 OH per nm²", "molecules": ["Ta(NMe₂)₅, pentakis(dimethylamido)tantalum (PDMAT)", "HNMe₂, dimethylamine"], "series": [{"series": "on several surfaces: Ta(NMe₂)₅ binds at X–H and loses NMe₂ as HNMe₂", "what_changes": "the surface", "here": "amorphous HfO₂ with 6.7 OH per nm²"}, {"series": "on amorphous HfO₂ with 6.7 OH per nm²: TaL₅ binds at O–H and loses L as HL", "what_changes": "the ligand L", "here": "NMe₂"}, {"series": "on amorphous HfO₂ with 6.7 OH per nm²: Ta(NMe₂)₅ loses one NMe₂ after another, the first as it arrives from the gas", "what_changes": "the number of ligands already lost", "here": 0}], "method": {"slab": "The slab was cut from a glass that the learned potential PET-MAD-S 1.6 quenched from the melt, and that r²SCAN+rVV10 relaxed to zero stress. Its lower part is held, and carries three split water molecules. That potential placed the water, and annealed the slab, and r²SCAN+rVV10 then chose among several forms. This is one patch of 1.2 nm² of one glass, whose sites differ from each other and from other patches'. For this record DFT relaxed all but the 49 held atoms of the slab's 105 (Hf₂₈H₁₄O₆₃), in a periodic cell of 11.05 by 10.82 Å at 92° (1.19 nm²) that is 32.5 Å high.", "dft": "Plane-wave PAW DFT in our DFT code, with a cutoff of 540 eV (around which the plane waves fade out), the Γ point alone, Gaussian smearing of 0.01 eV and a dipole correction. Each gas is one molecule in a box, at the same cutoff. Structures were converged on r²SCAN+rVV10's own forces, to 0.03 eV/Å unless a doubt says otherwise, by our optimiser, in which a learned potential only chooses the next point. Each energy is then a single point with a search for lower electronic states, magnetic ones included. The values in HSE06-D3(BJ), rev-vdW-DF2, RPBE and ωB97M-V are such single points on r²SCAN+rVV10's structures, and not those methods' own minima or saddles. RPBE has no dispersion term, so can put a state that dispersion binds, as it does a large adsorbed molecule, far too high.", "search": "Paths were searched with the potential PET-MAD (PET-MAD-S 1.6, learned from r²SCAN without spin), with D3(BJ) added. From 32 choices of reacting atoms it relaxed 283 poses with the bonds half made, tried to climb from 34 of them to saddles, and drove the bonds from 20 other starts, and found 42 paths, repeats included. The choices were of these sorts: at an OH bonded to one Hf, with that group's own hydrogen; at an OH bonded to two Hf, with that group's own hydrogen; at an OH bonded to one Hf, with the proton of a neighbour, an OH bonded to one Hf; at an OH bonded to one Hf, with the proton of a neighbour, an OH bonded to two Hf; at an OH bonded to two Hf, with the proton of a neighbour, an OH bonded to two Hf; at an OH bonded to two Hf, with that group's own hydrogen, from a start that also touches an OH bonded to one Hf; at an OH bonded to one Hf, with that group's own hydrogen, from a start that also touches an OH bonded to two Hf; at an OH bonded to two Hf, with that group's own hydrogen, from a start that also touches an O atom bonded to three Hf. A second learned potential made 188 further searches for saddles and relaxed 200 poses of the adsorbed gas. 3 of the lowest paths were then tried in DFT. Each saddle has a negative curvature in DFT, and was followed down on both sides. A lower path, or another reaction altogether, may exist. Any barrier between the gas and the path's start wasn't searched for in DFT.", "zero_point_terms": "They are harmonic, from the vibrations of 20 atoms at and around the reacting bonds, with all the others held. Each is for r²SCAN+rVV10's own states, and needn't suit a method whose value is between others. None is given for a value whose free molecule isn't wholly among those atoms.", "warnings": "The optimiser's points go through the program's interface for dynamics, which can warn of a trajectory's energy whenever the search jumps to an unrelated structure. A real change of electronic state at a given structure shows against its single point, and is then listed as a doubt."}, "known_errors": ["This sort of step missed our check against measurements. Against 4 measured apparent activation energies, of silanes with silica's OH and of water with Al–CH₃, with zero-point terms added, r²SCAN+rVV10 was off by 0.27 eV on average (31% of their mean size), and too low in 2. On the same structures the error was 0.26 eV (30%) in HSE06-D3(BJ), 0.28 eV (33%) in rev-vdW-DF2, 0.48 eV (56%) in RPBE. Of 5 differences over 0.3 eV between those cases, r²SCAN+rVV10 had the right sign in 3, and was off by 0.45 eV (55%) on average. One reference was measured in supercritical CO₂, and one is our slope through two measured rates. No barrier of a metal precursor, or on a nitride, was checked. As a rough test of energies, one molecule's ligand exchanges in r²SCAN+rVV10 released this share of a whole cycle's measured heat, which includes the film's condensation: 72% for Al₂O₃.", "In 97 random steps of this kind, searched with one potential, a second search with twice the tries found a path more than 0.1 eV lower, or one with no barrier, in 16, where barriers averaged 0.9 eV. Three slower ones hadn't ended, and neither search can find a mechanism that wasn't among its routes.", "On our structures, mostly of non-metals, VASP's single points repeated 133 of r²SCAN+rVV10's barriers to 0.008 eV on average (1% of their mean size), and 159 reaction energies to 0.012 eV (1%). A finer k-mesh moved such values by under 0.01 eV on average (under 1%), and by 0.17 eV at most.", "Energies are electronic ones, extrapolated to no smearing, with no zero-point, thermal or entropy terms and no spin–orbit coupling. They hold for this slab and coverage, and the slab's size wasn't varied for this case."], "doubts": ["Some of these results are doubtful; see the notes after them."], "reacting_bonds": {"site_and_mechanism": "at an OH bonded to one Hf, with the proton of a neighbour, an OH bonded to one Hf", "bonds_to_form": ["H104–N117", "Ta106–O100"], "bonds_to_break": ["O103–H104"], "pairs_that_the_search_drew_together": ["H101–O103"], "bonds_free_to_break_or_stay": ["Ta106–N117", "O100–H101"]}, "outcome": "One saddle was found on the path. The path's largest rise is from the path's end to the products apart.", "values": [{"quantity": "barrier", "definition": "The energy of the saddle less that of the adsorbed complex. The path itself starts 0.12 eV above the latter, and no barrier between those two was calculated.", "eV": null}, {"quantity": "saddle's energy from the gas", "definition": "The energy of the saddle less that of the reactants apart. It's negative where the saddle lies below the gas's level.", "eV": null}, {"quantity": "reverse barrier", "definition": "The energy of the saddle less that of the path's end.", "eV": {"r²SCAN+rVV10": 0.62, "HSE06-D3(BJ)": 0.64, "rev-vdW-DF2": 0.54, "RPBE": 0.43, "ωB97M-V": 0.76}, "agreement": "The slab's 4 methods with dispersion span 0.22 eV, or 35% of r²SCAN+rVV10's value.", "zero_point_term_to_add_eV": {"r²SCAN+rVV10": -0.16}}, {"quantity": "largest rise", "definition": "Each method's own largest rise from one state to a later one, between the reactants and the products, among the states that it calculated. In r²SCAN+rVV10 it's from the path's end to the products apart. In rev-vdW-DF2 it would be the barrier, and is left out.", "eV": {"HSE06-D3(BJ)": 0.15, "rev-vdW-DF2": null, "RPBE": 1.69, "ωB97M-V": 0.4}, "zero_point_term_to_add_eV": {"r²SCAN+rVV10": -0.11}}, {"quantity": "adsorption energy", "definition": "The energy of the adsorbed complex less that of the reactants apart. It's negative where the gas binds, before it reacts. Only places near the reacting sites were searched.", "eV": {"HSE06-D3(BJ)": -1.42, "rev-vdW-DF2": -1.08, "RPBE": 0.56}}, {"quantity": "reaction energy", "definition": "The energy of the products apart less that of the reactants apart. It's negative where the step releases energy. The surface after was relaxed from this path's end, and may not be in its lowest form.", "eV": {"r²SCAN+rVV10": -1.5, "HSE06-D3(BJ)": -1.8, "rev-vdW-DF2": -1.24, "RPBE": 0.06, "ωB97M-V": -1.51}, "agreement": "The slab's 4 methods with dispersion agree on the sign, and span 0.56 eV, or 37% of r²SCAN+rVV10's value. RPBE, without dispersion, has the opposite sign to r²SCAN+rVV10."}, {"quantity": "reaction energy to the lowest product found", "definition": "The same equation's energy, to the lowest product of a separate search over sites and conformers, which a learned potential proposed and DFT relaxed. No path to that product was calculated. This case's series take this value. Its route or site, before it relaxed: at an OH bonded to two Hf, with that group's own hydrogen, from a start that also touches an OH bonded to one Hf. In it O94 is bonded to Ta106, Hf84 and Hf55; O103 is bonded to H104, Ta106 and Hf55; Ta106 is bonded to N117, N126, N144, O94, O103 and N135.", "eV": {"r²SCAN+rVV10": -2.14, "HSE06-D3(BJ)": -2.24, "rev-vdW-DF2": -1.79, "ωB97M-V": -2.26}}, {"quantity": "reaction energy before anything leaves", "definition": "The energy of the path's end less that of the reactants apart.", "eV": {"r²SCAN+rVV10": -1.82, "HSE06-D3(BJ)": -1.95, "RPBE": 1.26, "ωB97M-V": -1.92}}, {"quantity": "desorption energy of what leaves", "definition": "The energy of the products apart less that of the path's end. It includes the surface's relaxation afterwards, and no barrier to it was searched for.", "eV": {"HSE06-D3(BJ)": 0.15, "rev-vdW-DF2": 0.11, "RPBE": -1.2, "ωB97M-V": 0.4}, "zero_point_term_to_add_eV": {"r²SCAN+rVV10": -0.11}}], "notes": ["DFT's first path had no barrier, and ended on the surface, before anything left, at -1.76 eV from the reactants apart in r²SCAN+rVV10. It then tried the proposed paths whose products the potential put lower. This record gives the second path. The first's last energy is -0.73 eV."], "states": {"about": "All of these are r²SCAN+rVV10's, unless a key names another method. An atom's number is its place in the cell, and a bonded neighbour is any atom within about 1.3 times the sum of the covalent radii, which at a saddle can be a mere contact. Energies count from the surface before the step, with any arriving gas far away. An imaginary wavenumber is from DFT's curvature along a direction that the optimiser's model gave, so its size is a lower limit. Stiff vibrations are the harmonic ones above 1300 cm⁻¹, of the atoms around the reacting bonds alone. A slab's gap and edges are those of the whole thin slab at its k-points, surface states and underside included, so they aren't the material's own. Where a molecule has no bound empty level, its LUMO is a state of its box. The dipole is the whole cell's, and is positive where its positive end is on top.", "in_order": [{"state": "the surface before the step", "is": "a minimum", "lengths_Å": {"O103–H104": 0.96, "H101–O103": 2.18, "O100–H101": 0.97}, "stiff_vibrations_per_cm": [3672, 3869], "bonded_neighbours_Å": {"O100": "H101 0.97, Hf71 2.00", "H101": "O100 0.97", "O103": "H104 0.96, Hf55 2.03", "H104": "O103 0.96"}, "bader_charges_e": {"O100": -1.28, "H101": 0.59, "O103": -1.26, "H104": 0.56}, "gap_eV": {"r²SCAN+rVV10": 4.29, "HSE06-D3(BJ)": 5.31}, "band_edges_from_the_vacuum_eV": {"r²SCAN+rVV10": {"highest_filled": -5.69, "lowest_empty": -1.4}, "HSE06-D3(BJ)": {"highest_filled": -6.39, "lowest_empty": -1.07}}, "dipole_e_Å": 0.45}, {"state": "the arriving gas", "is": "a molecule of TaC₁₀H₃₀N₅", "lengths_Å": {"Ta106–N117": 2.04}, "bonded_neighbours_Å": {"Ta106": "N135 1.98, N144 2.03, N108 2.03, N117 2.04, N126 2.04", "N117": "C118 1.45, C116 1.45, Ta106 2.04"}, "bader_charges_e": {"Ta106": 2.64, "N117": -1.21}, "homo_lumo_gap_eV": {"r²SCAN+rVV10": 3.62, "HSE06-D3(BJ)": 4.46}}, {"state": "the adsorbed complex", "is": "a minimum off the path, the lowest that was found with the gas whole, which may lie at another site", "lengths_Å": {"Ta106–N117": 2.06, "Ta106–O103": 2.27, "N108–H99": 1.6}, "bonded_neighbours_Å": {"H99": "O72 1.04", "O103": "H104 0.96, Hf55 2.10, Ta106 2.27", "Ta106": "N135 2.00, N117 2.06, N126 2.06, N144 2.07, N108 2.15, O103 2.27", "N108": "C109 1.46, C107 1.46, Ta106 2.15", "N117": "C118 1.44, C116 1.45, Ta106 2.06"}, "bader_charges_e": {"H99": 0.61, "O103": -1.27, "Ta106": 2.74, "N108": -1.22, "N117": -1.21, "sum over the atoms from the gas": 0.04}, "gap_eV": {"r²SCAN+rVV10": 2.99, "HSE06-D3(BJ)": 3.87}, "dipole_e_Å": 0.42, "other_bonds_since_the_reactants": "O103–Ta106 formed"}, {"state": "the path's start", "is": "a minimum", "energy_eV": -1.23, "lengths_Å": {"H104–N117": 1.67, "Ta106–O100": 2.23, "O103–H104": 1.01, "H101–O103": 1.91, "Ta106–N117": 2.17, "O100–H101": 0.98}}, {"state": "the saddle", "is": "a saddle", "energy_eV": -1.2, "lengths_Å": {"H104–N117": 1.37, "Ta106–O100": 2.19, "O103–H104": 1.13, "H101–O103": 1.76, "Ta106–N117": 2.26, "O100–H101": 0.99}, "angles_deg": {"O103–H104–N117": 171, "Ta106–N117–H104": 103, "N117–Ta106–O100": 85, "H101–O100–Ta106": 105}, "imaginary_wavenumber_per_cm": 335, "bonded_neighbours_Å": {"O100": "H101 0.99, Hf71 2.12, Ta106 2.19", "H101": "O100 0.99", "O103": "H104 1.13, Hf55 1.91", "H104": "O103 1.13", "N117": "C118 1.46, C116 1.47, Ta106 2.26"}, "bader_charges_e": {"O100": -1.31, "H101": 0.62, "O103": -1.29, "H104": 0.58, "Ta106": 2.74, "N117": -1.19}, "gap_eV": {"r²SCAN+rVV10": 3.28, "HSE06-D3(BJ)": 4.17}, "dipole_e_Å": 0.57}, {"state": "the path's end", "is": "a minimum", "energy_eV": -1.82, "lengths_Å": {"H104–N117": 1.02, "Ta106–O100": 1.99, "O103–H104": 1.83, "H101–O103": 0.98, "Ta106–N117": 2.45, "O100–H101": 1.92}, "bonded_neighbours_Å": {"O100": "Ta106 1.99, Hf71 2.03", "H101": "O103 0.98", "O103": "H101 0.98, Hf55 2.01", "H104": "N117 1.02", "N117": "H104 1.02, C118 1.47, C116 1.47, Ta106 2.45"}, "bader_charges_e": {"O100": -1.28, "H101": 0.59, "O103": -1.29, "H104": 0.44, "Ta106": 2.76, "N117": -1.1}, "gap_eV": {"r²SCAN+rVV10": 3.24, "HSE06-D3(BJ)": 4.14}, "dipole_e_Å": 0.72}, {"state": "the surface after the step", "is": "a minimum", "lengths_Å": {"Ta106–O100": 1.92, "H101–O103": 0.97, "O100–H101": 2.04}, "stiff_vibrations_per_cm": [3661], "bonded_neighbours_Å": {"O100": "Ta106 1.92, Hf71 2.00", "H101": "O103 0.97", "O103": "H101 0.97, Hf55 2.00"}, "bader_charges_e": {"O100": -1.26, "H101": 0.58, "O103": -1.27, "Ta106": 2.7}, "gap_eV": {"r²SCAN+rVV10": 3.43, "HSE06-D3(BJ)": 4.38}, "band_edges_from_the_vacuum_eV": {"r²SCAN+rVV10": {"highest_filled": -4.73, "lowest_empty": -1.3}, "HSE06-D3(BJ)": {"highest_filled": -5.33, "lowest_empty": -0.96}}, "dipole_e_Å": 0.64}, {"state": "the leaving gas", "is": "a molecule of C₂H₇N", "lengths_Å": {"H104–N117": 1.01}, "bonded_neighbours_Å": {"H104": "N117 1.01", "N117": "H104 1.01, C116 1.45, C118 1.45"}, "bader_charges_e": {"H104": 0.34, "N117": -1.03}, "homo_lumo_gap_eV": {"r²SCAN+rVV10": 5.15, "HSE06-D3(BJ)": 5.61}}]}, "structures": {"about": "Positions in Å of the reacting groups and the atoms that hold them, with the vacuum along +z. The slab is periodic in its plane, so two bonded atoms may be printed a cell apart. The minima and saddles are r²SCAN+rVV10's."}, "notes_on_the_results": {"doubts": ["One of the potential's lowest adsorbed complexes reacted as DFT relaxed it, by this step or another, so there may be a way with no barrier, or a deeper well before the saddle.", "This path's product lies 0.6 eV above the lowest that was found in r²SCAN+rVV10, so the rise to it is this path's alone, and the step's may be far lower."]}, "run_times": ["search for the step's paths with the learned potential PET-MAD and D3(BJ) (151 atoms): 9,950 s on 16 vCPUs (AMD EPYC).", "first guesses at the step's saddles with the learned potential PET-MAD and D3(BJ) (151 atoms): 1,106 s on 16 vCPUs (AMD EPYC).", "searches for saddles and their ends with a learned potential, and not DFT, 3 runs (151 atoms): 33 to 253 s each on one shared H100.", "turning groups about their bonds, with no energies: 6 s on 4 vCPUs (AMD EPYC).", "relaxations with a learned potential, and not DFT, 2 runs (141 to 151 atoms): 35 to 58 s each on one shared H100.", "checks of the proposed structures with the learned potential PET-MAD and D3(BJ), 2 runs (151 atoms): 124 to 1,062 s each on 8 vCPUs (Intel Xeon).", "r²SCAN+rVV10 relaxation in our DFT code, with the learned potential PET-MAD choosing the steps, 11 runs (105 to 151 atoms): 72 to 492 s each on 16 vCPUs (AMD EPYC, Intel Xeon).", "r²SCAN+rVV10 single point in our DFT code, with a search for lower electronic states, 16 runs (105 to 151 atoms): 122 to 453 s each on 16 vCPUs (AMD EPYC, Intel Xeon, Intel Xeon 6975P-C).", "r²SCAN+rVV10 relaxation of a molecule in our DFT code, with the learned potential PET-MAD choosing the steps (46 atoms): 52 s on 16 vCPUs (AMD EPYC).", "r²SCAN+rVV10 single point of a molecule in our DFT code, with a search for lower electronic states (46 atoms): 48 s on 16 vCPUs (AMD EPYC).", "r²SCAN+rVV10 search for saddles and their ends in our DFT code, with the learned potential PET-MAD choosing the steps, 2 runs (151 atoms): 647 to 1,274 s each on 16 vCPUs (AMD EPYC).", "search for the lowest product with the learned potential PET-MAD and D3(BJ) (151 atoms): 1,440 s on 16 vCPUs (AMD EPYC).", "r²SCAN+rVV10 relaxation of a molecule in our DFT code, with the learned potential PET-MAD choosing the steps, 3 runs (10 atoms): 25 to 71 s each on 8 vCPUs (AMD EPYC, Intel Xeon).", "r²SCAN+rVV10 single point of a molecule in our DFT code, with a search for lower electronic states, 3 runs (10 atoms): 27 to 33 s each on 8 vCPUs (AMD EPYC, AMD EPYC 9755, Intel Xeon).", "rev-vdW-DF2 single point in our DFT code, with a search for lower electronic states, 2 runs (105 to 141 atoms): 122 to 253 s each on 16 vCPUs (Intel Xeon).", "RPBE single point in our DFT code, with a search for lower electronic states, 2 runs (105 to 141 atoms): 73 to 80 s each on 16 vCPUs (AMD EPYC, Intel Xeon).", "HSE06-D3(BJ) single point in our DFT code, with a search for lower electronic states (141 atoms): 23 s on one H100.", "ωB97M-V single point in our DFT code, with a search for lower electronic states, 2 runs (105 to 141 atoms): 46 to 65 s each on one H100.", "rev-vdW-DF2 single point of a molecule in our DFT code, with a search for lower electronic states (46 atoms): 31 s on 16 vCPUs (AMD EPYC).", "RPBE single point of a molecule in our DFT code, with a search for lower electronic states (46 atoms): 21 s on 16 vCPUs (AMD EPYC).", "HSE06-D3(BJ) single point of a molecule in our DFT code, with a search for lower electronic states (46 atoms): 11 s on one H200.", "ωB97M-V single point of a molecule in our DFT code, with a search for lower electronic states (46 atoms): 20 s on one H200.", "rev-vdW-DF2 single point of a molecule in our DFT code, with a search for lower electronic states, 2 runs (10 atoms): 12 to 18 s each on 8 vCPUs (AMD EPYC).", "RPBE single point of a molecule in our DFT code, with a search for lower electronic states, 2 runs (10 atoms): 8 to 9 s each on 8 vCPUs (AMD EPYC).", "HSE06-D3(BJ) single point of a molecule in our DFT code, with a search for lower electronic states, 2 runs (10 atoms): 18 to 25 s each on 8 vCPUs (AMD EPYC).", "ωB97M-V single point of a molecule in our DFT code, with a search for lower electronic states, 2 runs (10 atoms): 59 to 67 s each on 8 vCPUs (AMD EPYC).", "HSE06-D3(BJ) single point in our DFT code, with a search for lower electronic states (105 atoms): 605 s on 16 vCPUs (AMD EPYC).", "rev-vdW-DF2 single points on 3 structures in our DFT code, with a search for lower electronic states (151 atoms): 500 s on 16 vCPUs (Intel Xeon).", "RPBE single points on 3 structures in our DFT code, with a search for lower electronic states (151 atoms): 322 s on 16 vCPUs (Intel Xeon).", "HSE06-D3(BJ) single points on 3 structures in our DFT code, with a search for lower electronic states (151 atoms): 88 s on one H100.", "ωB97M-V single points on 3 structures in our DFT code, with a search for lower electronic states (151 atoms): 163 s on one H100.", "r²SCAN+rVV10 force constants by finite differences in our DFT code, 10 runs (46 to 151 atoms): 655 to 3,731 s each on 16 vCPUs (AMD EPYC, Intel Xeon).", "r²SCAN+rVV10 force constants by finite differences in our DFT code, 2 runs (10 atoms): 160 to 273 s each on 8 vCPUs (AMD EPYC).", "rev-vdW-DF2 single points on 4 structures in our DFT code, with a search for lower electronic states (151 atoms): 745 s on 16 vCPUs (Intel Xeon).", "RPBE single points on 4 structures in our DFT code, with a search for lower electronic states (151 atoms): 615 s on 16 vCPUs (Intel Xeon).", "HSE06-D3(BJ) single points on 4 structures in our DFT code, with a search for lower electronic states (151 atoms): 99 s on one H100.", "ωB97M-V single points on 4 structures in our DFT code, with a search for lower electronic states (151 atoms): 234 s on one H100."]}